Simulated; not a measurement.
{"formula": "Ca3Ga4Ge2", "space_group": "P-62m", "property": "electric field gradients and quadrupole couplings", "method": {"name": "r²SCAN", "program": "dft", "known_error": "In our tests on 74 crystals, 83 quadrupole couplings of various elements lay typically 10% from the measured ones, and within 25% four times in five, though small ones can be far off."}, "notes": ["The gradients are for atoms at rest. Vzz is the tensor's principal value of largest size. A coupling is the size of eQVzz/h, for the isotope's tabulated quadrupole moment Q (Stone, IAEA, INDC(NDS)-0833, 2021). A site's number counts its element's sites in the structure's order."], "caution": "Some of these results are doubtful; see the notes after them.", "structure": {"cell": {"a": 7.123, "c": 4.348}, "sites": [["Ca", "3f", 0.4128, 0, 0], ["Ga", "1a", 0, 0, 0], ["Ga", "3g", 0.7509, 0, 0.5], ["Ge", "2d", "1/3", "2/3", 0.5]], "relaxed_in": "r²SCAN", "starting_structure": "a calculated one from the Alexandria database"}, "values": {"sites": {"Ca": {"Vzz_1e21_V_per_m2": 1.5, "asymmetry": 0.47, "isotope": "43Ca", "quadrupole_coupling_size_MHz": 1.48, "highest_NQR_line_MHz": 0.31}, "Ga1": {"Vzz_1e21_V_per_m2": 2.14, "asymmetry": 0.0, "Vzz_axis": "along c", "isotope": "69Ga", "quadrupole_coupling_size_MHz": 8.86, "highest_NQR_line_MHz": 4.43}, "Ga2": {"Vzz_1e21_V_per_m2": -0.99, "asymmetry": 0.02, "Vzz_axis": "along c", "isotope": "69Ga", "quadrupole_coupling_size_MHz": 4.1, "highest_NQR_line_MHz": 2.05}, "Ge": {"Vzz_1e21_V_per_m2": -14.9, "asymmetry": 0.0, "isotope": "73Ge", "quadrupole_coupling_size_MHz": 70.6, "highest_NQR_line_MHz": 11.8}}}, "ground_state": {"method": "r²SCAN", "program": "dft", "energy_above_hull_meV_per_atom": 76, "magnetic_order": "none"}, "notes_on_the_results": {"notes": ["At Ga2, a coarser mesh of k-points changes the gradient by 9%.", "By Löwdin's projections, Ga1's p orbital along the axis of Vzz holds 0.67 electrons, and the two across it 0.78 each on average; Ga2's p orbital along the axis of Vzz holds 0.73 electrons, and the two across it 0.66 each on average. These counts move charge from anions to cations, so they compare only between sites with like neighbours, and to about 0.03 electron. In our tests an imbalance of under 0.2 electron followed the gradient poorly.", "At Ca and Ge, a coarser mesh of k-points may change the gradient by up to a quarter, or by 0.04 × 10²¹ V/m² where it is small.", "The remaining notes are on the crystal's structure and ground state.", "Another structure of this formula, one from Alexandria in space group C2/m, lies 72 meV per atom below the crystal."]}, "run_times": {"this_property": ["r²SCAN single point with electric field gradients (9 atoms, 2,736 k-points): 15 s on 16 vCPUs (AMD EPYC).", "r²SCAN single point with electric field gradients (9 atoms, 1,215 k-points): 23 s on 4 vCPUs (AMD EPYC).", "r²SCAN single point (9 atoms, 588 k-points): 20 s on 4 vCPUs (AMD EPYC).", "Together these used 6.9 vCPU-minutes."]}}